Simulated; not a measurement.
{"formula": "K2Pt(CN)6", "space_group": "P-31m", "property": "band gap", "method": {"name": "HSE06, without phonons or spin–orbit coupling, but for the values that name the coupling", "program": "dft", "known_error": "In our tests on nine compounds of Pd, Pt or Ir without moments, none an oxide, fluoride or chloride, HSE06 missed the measured gap by 0.3 eV on average, either way."}, "notes": ["The change that spin–orbit coupling makes to the gap is from HSE06 made self-consistent with it."], "structure": {"cell": {"a": 7.427, "c": 6.701}, "sites": [["K", "2c", "1/3", "2/3", 0], ["Pt", "1b", 0, 0, 0.5], ["C", "6k", 0.2204, 0, 0.3256], ["N", "6k", 0.3457, 0, 0.2233]], "relaxed_in": "r²SCAN", "starting_structure": "a measured one from the Crystallography Open Database"}, "values": {"band_gap_eV": 7.29, "gap_type": "direct", "valence_top_at": "L", "conduction_bottom_at": "L", "least_direct_gap_eV": 7.29, "band_gap_with_spin_orbit_eV": 7.2, "least_direct_gap_with_spin_orbit_eV": 7.2}, "ground_state": {"method": "r²SCAN", "program": "dft", "energy_above_hull_meV_per_atom": 193, "band_gap_eV": 6.06, "band_gap_with_spin_orbit_eV": 5.97, "magnetic_order": "none"}, "run_times": {"this_property": ["HSE06 single point with band energies, 2 runs (15 atoms): 12 s (12 k-points, bands at 1 k-point) and 16 s (3×3×3 k-mesh, bands at 4 k-points) on 16 vCPUs (AMD EPYC).", "HSE06+SOC single point with band energies (15 atoms, 12 k-points, bands at 1 k-point): 59 s on 16 vCPUs (AMD EPYC).", "Together these used 23 vCPU-minutes."]}}